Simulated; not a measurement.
{"formula": "LaPd3Bi3", "space_group": "P6_3/m", "property": "band gap", "method": {"name": "HSE06, without phonons or spin–orbit coupling", "program": "dft", "known_error": "In our tests HSE06 closed several narrow gaps, of up to 0.3 eV, and an optical one of 0.75 eV. A zero can also be false where the real crystal has a lower symmetry."}, "values": {"band_gap_eV": 0.0, "band_gap_with_spin_orbit_eV": null}, "structure": {"cell": {"a": 9.104, "c": 4.746}, "sites": [["La", "2c", "1/3", "2/3", 0.25], ["Pd", "6h", 0.4658, 0.0721, 0.25], ["Bi", "6h", 0.291, 0.2529, 0.25]], "relaxed_in": "r²SCAN+rVV10", "starting_structure": "a calculated one from the Alexandria database"}, "ground_state": {"method": "r²SCAN+rVV10", "program": "dft", "energy_above_hull_meV_per_atom": 82, "band_gap_eV": 0.0, "band_gap_with_spin_orbit_eV": 0.0, "magnetic_order": "none"}, "notes_on_the_results": {"notes": ["HSE06 with spin–orbit coupling wasn't run, since so plain a metal would have no gap with it either."]}, "run_times": {"this_property": ["HSE06 single point with band energies (14 atoms, 54 k-points, bands at 7 k-points): 2.4 min on 16 vCPUs (Intel Xeon)."]}}